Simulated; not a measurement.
{"formula": "CrMoF6", "space_group": "R-3", "property": "surface energy and band edges", "of": {"face": "(0 1 -1 2)", "termination": "F, with 2 F at 1.27 Å beneath it as cut"}, "method": {"name": "r²SCAN+U (U = 1 eV on Cr and 2.7 eV on Mo) on a slab, with HSE06 for the band edges that are marked so", "program": "dft", "known_error": "Magnets with a gap are untested, and on ten faces of other crystals ionisation energies were on average 0.8 eV too low in r²SCAN and 0.4 eV off in HSE06, and up to 1.7 and 1.1 too low. No slab in those tests had a U."}, "notes": ["The slab was started in the crystal's magnetic order, and no other was tried at the face.", "The band edges are the crystal's own, and leave out the face's states in the gap.", "The moments are sizes, for each element's outermost atoms, however deep those lie. Each is within a sphere whose radius is about 0.4 of its atom's shortest bond, so a change in that bond at the face changes the value by that alone.", "The cut parts a slightly buckled plane of atoms, and a face that ends in the whole plane can have very different values.", "The cut breaks 7.2 Mo–F (2.06 Å) bonds per nm², for the two new faces together.", "With a U, the d or f electrons at a face may have several states, and no other was sought.", "The slab is bare and stoichiometric. A learned potential (PET-OMat) chose its cut and starting positions, from which r²SCAN+U relaxed it, with its middle held. A reconstruction may have been missed.", "The remaining notes are on the crystal's structure and ground state.", "The gap in r²SCAN+U may be too narrow, but a U on Mo or W can also open a gap in a crystal that is really a metal.", "r²SCAN+U can choose the wrong magnetic order, or give one to a crystal that really has none."], "values": {"surface_energy_J_per_m2": 0.93, "ionisation_energy_eV": 7.98, "electron_affinity_eV": 4.91, "ionisation_energy_hse06_eV": 7.79, "electron_affinity_hse06_eV": 4.59, "gap_at_face_eV": 2.9, "filled_surface_states_above_valence_top_eV": 0.17, "tensile_surface_stress_averaged_over_directions_N_per_m": 0.4, "outer_atoms_move_out_from_slab_middle_A": {"F": -0.13}, "moment_within_spheres_of_topmost_atoms_μB": {"Cr": 2.27, "Mo": 1.66}, "their_moment_within_spheres_in_the_crystal_μB": {"Cr": 2.38, "Mo": 1.75}}, "structure": {"cell": {"a": 5.067, "c": 13.883}, "sites": [["Cr", "3a", 0, 0, 0], ["Mo", "3b", 0, 0, 0.5], ["F", "18f", 0.0156, 0.3725, 0.7467]], "relaxed_in": "r²SCAN+U (U = 1 eV on Cr and 2.7 eV on Mo)", "starting_structure": "a calculated one from the Materials Project", "slab": {"atoms": 40, "thickness_A": 18.5, "surface_cell": {"a": 5.07, "b": 5.47, "gamma": 90.0}}}, "ground_state": {"method": "r²SCAN+U", "program": "dft", "energy_above_hull_meV_per_atom": 0, "magnetic_order": "ferrimagnetic"}, "notes_on_the_results": {"notes": ["Another cut of this face gives 0.98 J/m².", "The remaining notes are on the crystal's structure and ground state.", "The crystal's relaxation began in space group P-1 with 8 atoms in the primitive cell, and ended within 0.03 Å of the higher symmetry of space group R-3."]}, "run_times": {"this_property": ["The learned potential PET-OMat, first guess at the structure, which DFT may not use (8 atoms): 9 s on 4 vCPUs (AMD EPYC).", "The learned potential PET-OMat, screening and relaxations of candidate slabs, 3 runs (at most 96 atoms): from 77 s (1 face) to 8.2 min (14 faces) on 16 vCPUs (AMD EPYC), summing to 11 min.", "r²SCAN+U relaxation in a fixed cell, 8 runs (spin-polarised, cell with vacuum): from 12 s (24 atoms, 12 k-points, 5 steps) to 1.8 min (32 atoms, 12 k-points, 6 steps) on 16 vCPUs, summing to 7.0 min.", "r²SCAN+U single point, 14 runs (spin-polarised): from 6 s (24 atoms, 9 k-points, cell with vacuum) to 1.7 min (40 atoms, 24 k-points, cell with vacuum) on 16 vCPUs, summing to 8.9 min.", "r²SCAN+U single point, 2 runs (8 atoms, spin-polarised): 15 s (108 k-points) and 16 s (112 k-points) on 4 vCPUs (Intel Xeon).", "r²SCAN+U single point with band energies, 4 runs (spin-polarised, cell with vacuum): from 41 s (40 atoms, 16 k-points, bands at 38 k-points) to 3.3 min (56 atoms, 24 k-points, bands at 29 k-points) on 16 vCPUs, summing to 7.1 min.", "r²SCAN+U single point with band energies, 2 runs (8 atoms, bands at 1 k-point, spin-polarised): 9 s (4×4×4 k-mesh) and 12 s (60 k-points) on 4 vCPUs (Intel Xeon).", "HSE06 single point with band energies (8 atoms, 60 k-points, bands at 4 k-points, spin-polarised): 16 s on 16 vCPUs (AMD EPYC).", "PBEsol+U single point (8 atoms, 3×3×3 k-mesh, spin-polarised): 7 s on 4 vCPUs (AMD EPYC).", "HSE06 single point (8 atoms, 60 k-points, spin-polarised): 67 s on 16 vCPUs (AMD EPYC).", "HSE06 single point, 4 runs (spin-polarised, cell with vacuum): from 63 s (24 atoms, 9 k-points) to 3.0 min (40 atoms, 9 k-points) on 16 vCPUs, summing to 7.1 min.", "Together these used 11 vCPU-hours.", "These runs were for 4 cuts of its faces together."]}}